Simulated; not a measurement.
{"formula": "BaMo2(P2O7)2", "space_group": "C2/c", "property": "dielectric response", "method": {"name": "r²SCAN+U (U = 2.7 eV on Mo) finite displacements for the vibrations and the Born charges, by forces and Berry phases, and HSE06 perturbation theory for the electronic permittivity, at 0 K, in its magnetic order and averaged over that order's domains", "program": "dft", "known_error": "In our tests of this method on magnetic insulators in which HSE06 gave a value, most of them with a U, the electronic permittivity was typically 5% from the measured one (12 crystals, whose mean errors reached 10%), and the static one typically 7% (15, many measured at room temperature, whose mean errors reached 21%), but no tested crystal had a moment on a 4d or 5d metal."}, "notes": ["Perturbation theory here doesn't take r²SCAN with spin, so the electronic permittivity is HSE06's, on the same structure.", "The indices and the reflectance, at normal incidence, hold well below the gap and above the vibrations, and the polarisability is by Clausius and Mossotti's relation. A single permittivity is a mean over directions, and the single index and the reflectance follow from the mean electronic permittivity. The principal indices are listed lowest first, and the birefringence is their spread.", "Tensors have x along a and y in the plane of a and b, and a Born tensor is that of the atom at its site's listed position, with a row for each direction of the field. An element's sites are numbered in the structure's order.", "The listed frequencies are harmonic, at Γ and transverse, with each degenerate set given once. Stability away from Γ wasn't calculated.", "The remaining notes are on the crystal's structure and ground state.", "The gap in r²SCAN+U may be too narrow, but a U on Mo or W can also open a gap in a crystal that is really a metal.", "r²SCAN+U can choose the wrong magnetic order, or give one to a crystal that really has none."], "caution": "The crystal's structure or ground state is in some doubt; see the notes after the results.", "structure": {"cell": {"a": 10.884, "b": 10.68, "c": 9.871, "beta": 103.68}, "sites": [["Ba", "4c", 0.25, 0.25, 0], ["Mo", "4a", 0, 0, 0], ["Mo", "4e", 0, 0.4507, 0.25], ["P", "8f", 0.055, 0.3086, 0.5588], ["P", "8f", 0.2239, 0.0454, 0.301], ["O", "8f", 0.0154, 0.1783, 0.5937], ["O", "8f", 0.0379, 0.402, 0.9018], ["O", "8f", 0.0632, 0.3193, 0.4093], ["O", "8f", 0.1342, 0.0859, 0.1659], ["O", "8f", 0.1622, 0.0131, 0.4182], ["O", "8f", 0.1851, 0.4405, 0.2125], ["O", "8f", 0.1917, 0.3291, 0.6609]], "relaxed_in": "r²SCAN+U (U = 2.7 eV on Mo)", "starting_structure": "a measured one from the Crystallography Open Database"}, "values": {"static_permittivity": 9.36, "electronic_permittivity": 2.96, "ionic_permittivity": 6.39, "refractive_index": 1.72, "principal_refractive_indices": [1.71, 1.714, 1.74], "birefringence": 0.03, "reflectance_below_the_gap": 0.07, "electronic_polarisability_Å3_per_formula_unit": 26.3, "static_permittivity_tensor": [[6.91, 0, -1.15], [0, 7.78, 0], [-1.15, 0, 13.4]], "electronic_permittivity_tensor": [[3.01, 0, -0.04], [0, 2.92, 0], [-0.04, 0, 2.96]], "born_charges_e": [{"site": "Ba", "mean": 2.74, "tensor": [[2.94, -0.11, 0.13], [-0.05, 2.88, -0.11], [0.03, -0.08, 2.4]]}, {"site": "Mo1", "mean": 3.68, "tensor": [[3.91, 0.28, 0.12], [0.15, 3.81, -0.36], [-0.09, 0.29, 3.32]]}, {"site": "Mo2", "mean": 3.44, "tensor": [[3.29, 0, -0.6], [0, 3.14, 0], [-0.3, 0, 3.9]]}, {"site": "P1", "mean": 3.75, "tensor": [[3.47, 0.07, 0.2], [0.64, 3.97, -0.36], [-0.19, 0.58, 3.8]]}, {"site": "P2", "mean": 3.84, "tensor": [[4.3, -0.04, -0.17], [0.19, 3.12, -0.22], [0.29, -0.11, 4.1]]}, {"site": "O1", "mean": -1.85, "tensor": [[-1.24, -0.3, -0.04], [-0.44, -3.19, -0.07], [0.01, -0.31, -1.12]]}, {"site": "O2", "mean": -1.76, "tensor": [[-1.61, -0.34, 0.17], [-0.27, -2.03, 0.62], [0.28, 0.92, -1.64]]}, {"site": "O3", "mean": -1.69, "tensor": [[-0.95, -0.01, 0.17], [-0.08, -1.48, 0.89], [0.26, 0.59, -2.65]]}, {"site": "O4", "mean": -1.83, "tensor": [[-1.63, -0.12, -0.84], [-0.22, -1.14, 0.09], [-0.86, 0.16, -2.71]]}, {"site": "O5", "mean": -1.84, "tensor": [[-2.56, -0.21, 1.18], [-0.25, -1.12, 0.36], [0.94, 0.35, -1.83]]}, {"site": "O6", "mean": -1.72, "tensor": [[-2.67, -0.51, 0.3], [-0.32, -1.37, -0.06], [0.28, -0.02, -1.11]]}, {"site": "O7", "mean": -1.84, "tensor": [[-2.18, -0.76, -0.79], [-0.8, -1.68, -0.38], [-0.84, -0.53, -1.66]]}], "infrared_active_frequencies_cm-1": [30, 44, 75, 79, 82, 98, 106, 111, 126, 131, 140, 153, 155, 156, 176, 176, 195, 199, 206, 215, 217, 219, 238, 258, 272, 273, 313, 315, 319, 330, 346, 355, 365, 370, 406, 410, 431, 433, 494, 505, 509, 519, 533, 542, 568, 580, 590, 593, 617, 621, 738, 748, 931, 934, 1015, 1020, 1046, 1057, 1066, 1073, 1099, 1111, 1123, 1136, 1137, 1218], "permittivity_that_each_adds": [2.57, 0.34, 0.07, 0.05, 0.43, 0.09, 0.04, 0.11, 0.1, 0.03, 0.03, 0.03, 0.01, 0.01, 0.01, 0.1, 0.07, 0.0, 0.07, 0.02, 0.02, 0.07, 0.0, 0.07, 0.08, 0.02, 0.27, 0.16, 0.14, 0.03, 0.08, 0.0, 0.04, 0.05, 0.0, 0.01, 0.0, 0.03, 0.04, 0.08, 0.02, 0.02, 0.1, 0.02, 0.05, 0.0, 0.01, 0.08, 0.04, 0.0, 0.03, 0.01, 0.15, 0.03, 0.02, 0.03, 0.05, 0.03, 0.02, 0.07, 0.08, 0.04, 0.07, 0.1, 0.0, 0.0], "other_optical_frequencies_cm-1": [95, 105, 105, 112, 134, 138, 144, 149, 154, 159, 166, 187, 195, 199, 205, 269, 284, 285, 299, 304, 314, 347, 352, 370, 379, 398, 408, 426, 430, 492, 502, 502, 510, 532, 546, 571, 575, 592, 603, 609, 621, 742, 759, 939, 940, 1015, 1017, 1059, 1060, 1090, 1091, 1108, 1132, 1143, 1147, 1209, 1235], "highest_polar_longitudinal_frequency_cm-1": 1244}, "ground_state": {"method": "r²SCAN+U", "program": "dft", "energy_above_hull_meV_per_atom": 0, "magnetic_order": "ferrimagnetic", "kind_of_order_is_decided_in_this_method": false}, "notes_on_the_results": {"notes": ["Of the 6.39 that the ions add to the mean permittivity, 2.57 comes from the vibration at 30 cm⁻¹ (kinetic energy 80% Ba). The polar vibrations' mean frequency, weighted by what each adds and taken over inverse squares, is 45 cm⁻¹.", "The lowest optical vibration's kinetic energy is 80% Ba, and the highest one's 62% O and 38% P.", "The structure's symmetry forbids piezoelectricity.", "For comparison, the crystal was relaxed again and calculated wholly in PBEsol, with a U of 4.38 eV on Mo. Its volume there is 0.2% smaller. Its gap on the k-mesh is then 4.02 eV. That gives a mean electronic permittivity of 3.17 and no firm static one, with the lowest vibration at 20 cm⁻¹. That relaxation, and any run in PBEsol with phonons or Berry phases, count in this record's times, but not in its values.", "The remaining notes are on the crystal's structure and ground state.", "The magnetic order is undecided, since the lowest states are too close to rank with confidence.", "The gap depends on the order: in r²SCAN+U and on the same k-points, another state, with opposed spins and no net moment, has a gap that is 0.08 eV wider."]}, "run_times": {"this_property": ["r²SCAN+U finite-difference Γ-point phonons with their ground state (42 atoms, 18 k-points, spin-polarised): 38 min on 16 vCPUs (Intel Xeon).", "r²SCAN+U single point with Berry-phase polarisation, 127 runs (42 atoms, 3×3×3 k-mesh, spin-polarised): 15 to 98 s each on 16 vCPUs, summing to 97 min.", "HSE06 single point (42 atoms, 9 k-points, spin-polarised): 39 s on 16 vCPUs (AMD EPYC).", "HSE06 DFPT permittivity and Born charges with their ground state (42 atoms, 9 k-points, further k-points of its own for the field's response, spin-polarised): 10 min on 32 vCPUs (Intel Xeon).", "PBEsol+U single point, 2 runs (42 atoms, spin-polarised): 13 s (18 k-points) and 44 s (75 k-points) on 16 vCPUs (AMD EPYC).", "PBEsol+U relaxation (42 atoms, 18 k-points, spin-polarised, 6 steps): 34 s on 16 vCPUs (AMD EPYC).", "PBEsol+U single point with band energies, 2 runs (42 atoms, 75 k-points, spin-polarised): 49 s (bands at 16 k-points) and 2.0 min (bands at 84 k-points) on 16 vCPUs (AMD EPYC).", "PBEsol+U DFPT Γ-point phonons, permittivity and Born charges with their ground state (42 atoms, 18 k-points, further k-points of its own for the field's response, spin-polarised): 6.2 min on 16 vCPUs (Intel Xeon).", "Together these used 44 vCPU-hours."]}}